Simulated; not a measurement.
{"formula": "C20H28Cd3N2O20", "space_group": "P-1", "property": "band gap", "method": {"name": "HSE06, without phonons or spin–orbit coupling, but for the values that name the coupling", "program": "dft", "known_error": "In our tests on crystals other than halides to which it gave 4 to 6 eV, HSE06 missed 14 measured band gaps by 0.4 eV on average, nearly always too narrow, and 28 edges of absorption by as much, either way."}, "notes": ["HSE06's band edges were sought on its k-mesh, at points where the ground state's bands lie at or near their edges, and where its own levels pointed to a narrower gap. So a place that symmetry doesn't fix is usually taken from those bands, and is only rough.", "Coordinates of k are in the reciprocal axes of the conventional cell."], "structure": {"cell": {"a": 7.594, "b": 8.838, "c": 11.295, "alpha": 67.97, "beta": 77.44, "gamma": 72.35}, "sites": [["N", "2i", 0.439, 0.4145, 0.7488], ["H", "2i", 0.0286, 0.7112, 0.4455], ["H", "2i", 0.0225, 0.6746, 0.7032], ["H", "2i", 0.0426, 0.9261, 0.2571], ["H", "2i", 0.0536, 0.1093, 0.1895], ["H", "2i", 0.0469, 0.134, 0.3698], ["H", "2i", 0.1406, 0.1245, 0.5542], ["H", "2i", 0.2065, 0.6055, 0.8771], ["H", "2i", 0.2687, 0.654, 0.2485], ["H", "2i", 0.3451, 0.9789, 0.4125], ["H", "2i", 0.3177, 0.2655, 0.2551], ["H", "2i", 0.2198, 0.8827, 0.532], ["H", "2i", 0.3477, 0.759, 0.3239], ["H", "2i", 0.392, 0.5408, 0.7033], ["H", "2i", 0.3855, 0.8652, 0.0761], ["Cd", "1a", 0, 0, 0], ["Cd", "2i", 0.2366, 0.3023, 0.683], ["C", "2i", 0.1031, 0.5755, 0.1206], ["C", "2i", 0.2442, 0.4462, 0.0711], ["C", "2i", 0.2809, 0.4857, 0.9381], ["C", "2i", 0.3314, 0.5082, 0.4381], ["C", "2i", 0.342, 0.2953, 0.1516], ["C", "2i", 0.3707, 0.6386, 0.3099], ["C", "2i", 0.4122, 0.3742, 0.8841], ["C", "2i", 0.4152, 0.9771, 0.8206], ["C", "2i", 0.4779, 0.1857, 0.0971], ["C", "2i", 0.4881, 0.776, 0.0361], ["O", "2i", 0.0214, 0.5292, 0.2344], ["O", "2i", 0.0508, 0.7838, 0.6817], ["O", "2i", 0.065, 0.1941, 0.6073], ["O", "2i", 0.0975, 0.9998, 0.177], ["O", "2i", 0.0762, 0.7236, 0.0445], ["O", "2i", 0.184, 0.5516, 0.5088], ["O", "2i", 0.2262, 0.9919, 0.4679], ["O", "2i", 0.2698, 0.0593, 0.8717], ["O", "2i", 0.4401, 0.3657, 0.4707], ["O", "2i", 0.4697, 0.0378, 0.7031]], "relaxed_in": "r²SCAN+rVV10", "starting_structure": "a measured one from the Crystallography Open Database"}, "values": {"band_gap_eV": 4.09, "gap_type": "indirect", "valence_top_at": "zone-boundary point k = (0.5, 0.5, 0.5)", "conduction_bottom_at": "zone-boundary point k = (0.5, 0, 0)", "least_direct_gap_eV": 4.14, "least_direct_gap_at": "near k = (−0.37, 0.22, 0.35)", "band_gap_with_spin_orbit_eV": 4.09}, "ground_state": {"method": "r²SCAN+rVV10", "program": "dft", "energy_above_hull_meV_per_atom": 108, "band_gap_eV": 3.24, "magnetic_order": "none"}, "notes_on_the_results": {"notes": ["Spin–orbit coupling doesn't change the gap in r²SCAN on this structure, and so is taken not to change HSE06's."]}, "run_times": {"this_property": ["HSE06 single point with band energies (73 atoms, 12 k-points, bands at 7 k-points): 47 s on 32 vCPUs (AMD EPYC).", "r²SCAN single point, 2 runs (73 atoms): 12 s (18 k-points) and 27 s (60 k-points) on 16 vCPUs (AMD EPYC).", "r²SCAN single point with band energies, 2 runs (73 atoms, 18 k-points): 33 s (bands at 74 k-points) and 42 s (bands at 96 k-points) on 16 vCPUs (AMD EPYC).", "r²SCAN+SOC single point with band energies (73 atoms, 18 k-points, with a search for the band edges over many further k-points): 42 s on 16 vCPUs (AMD EPYC).", "Together these used 67 vCPU-minutes.", "Of these, the runs added for a study of the band edges with spin–orbit coupling (methods run: r²SCAN, r²SCAN+SOC) used 42 vCPU-minutes.", "A calculation may also rest on runs that weren't added for it."]}}